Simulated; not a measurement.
{"material": "amorphous SiO₂/largely crystalline HfO₂ with an oxide layer of 75% Zr and 25% La", "family": "dipole layers between amorphous silica and largely crystalline hafnia", "design": {"dopant": "La", "codopant": "Zr", "share": 75}, "added_cations_1e14_per_cm2": {"La": 1.81, "Zr": 5.44}, "method": "Learned potentials made this structure. NEP89 quenched the two films, and PET-MAD relaxed them, and then, with every mass set to 25 u, melted the middle of the stack at 5000 K, held it at 3200 K for 4.5 ps, cooled it to 1400 K in 9 ps and then to 100 K, and relaxed it. r²SCAN at 500 eV (PAW, Γ point, dipole correction) then relaxed it for up to 12 steps, towards 0.12 eV/Å. Atoms tagged 0 stayed where the potentials put them, and those tagged 2 moved as one body. The undoped stacks' and crystalline oxides' values were calculated beforehand in the DFT code, with the same PAW files. A threshold shift is the vacuum step of a blank, which is the same stack with a layer of HfO₂, less this stack's.", "check_against_measurements": "This method missed its check: for six elements, differences between mean shifts were 0.32 V off, where 0.25 was allowed and predicting no change gives 0.44. That supports a large change's direction, and not its size. The other quantities are unchecked. No measured shift was compared for Zr.", "limits": "There is no silicon channel, gate metal or fixed charge, and the layer was put at the interface by hand. The potentials have no explicit long-range electrostatics. PET-MAD's energies favour large dipoles more than r²SCAN's do, so it probably exaggerates differences between layers. The slab's free faces can set its gap. The melt's height is fixed by an assumed volume for each oxide, which the added thickness mostly repeats.", "note": "This is one small glass. Its step scatters from glass to glass by 0.6 to 1.2 V, depending on the layer, so only the mean of many is a prediction. A state's shares are as the DFT code divides it among the atoms, and another division would give other shares.", "zero_of_the_shifts": "The blank only adds HfO₂ to HfO₂, which should shift nothing, yet its vacuum step lies 0.26 ± 0.05 V from that of the stack with no layer, for an unknown cause. So the zero of these shifts is unsure by about that much, and those from the blank were mostly more negative than the measured ones. This layer's mean shift is negative from the blank and positive from the stack with no layer, so the calculation doesn't show which way it moves a threshold.", "threshold_shift_of_all_cells_V": {"mean": -0.254, "standard_error": 0.067, "cells": 128, "mean_from_the_stack_with_no_layer": 0.01}, "r2SCAN": {"vacuum_step_hafnia_less_silica_eV": -0.684, "slab_gap_eV": 4.228, "highest_filled_state_shares": {"O": 0.95, "Si": 0.0, "Hf": 0.05, "Zr": 0.0, "La": 0.0}, "lowest_empty_state_shares": {"O": 0.36, "Si": 0.01, "Hf": 0.07, "Zr": 0.51, "La": 0.05}, "threshold_shift_V": 0.137, "largest_force_left_eV_per_angstrom": 0.077, "dopants": {"La": {"effective_coordination_number": 6.04, "oxygen_bond_angstrom": 2.464, "share_of_its_oxygens_on_Si": 0.5, "share_of_its_oxygens_on_Hf": 0.36}, "Zr": {"effective_coordination_number": 5.43, "oxygen_bond_angstrom": 2.084, "share_of_its_oxygens_on_Si": 0.36, "share_of_its_oxygens_on_Hf": 0.48}}, "Si_O_Si_bridges": 43, "oxygens_on_one_Si": 10, "O_O_bonds": 0}, "structure_from_the_learned_potentials": {"cell_angstrom": [10.5, 10.5, 29.0], "elements": "O O Si Si O O O O O Si O O O Si Si Si O O Si O Si O O Si O Si O Si O O O O O O O Si Si O Si O Si Si Si O O O Si Si O Si O O O O Si O O Si O O O O O O Si O O O O O Si O Hf O O O O Hf Hf Hf O O O O O Hf O Hf O Hf O O O O Hf Hf O O Hf O O O Hf Hf Hf O O O O Hf O O Hf O O Hf Hf O O O O O O O O Hf O Hf O O O O Hf O O O Hf Hf O Hf O O Hf O O Zr O La Zr O O O O Zr Zr O O O O Zr Zr La O O O O O", "tags": "01011100010100111110101100111011011000000010000101000001101110110101001122121222111121212111222212121112122211222112112212211112111212212221121211111111111111111111111", "positions_angstrom": [[4.548, 9.423, 6.209], [9.548, 3.666, 9.367], [1.286, 8.733, 8.818], [2.368, 2.071, 9.224], [6.485, 0.812, 13.814], [2.8, 2.939, 12.739], [8.358, 1.677, 8.379], [8.595, 7.397, 7.672], [8.01, 4.345, 7.484], [4.815, 7.288, 9.914], [7.079, 8.586, 5.719], [2.341, 1.059, 10.457], [4.397, 6.359, 8.596], [4.321, 5.8, 7.099], [5.964, 10.179, 10.684], [4.991, 0.183, 13.535], [9.101, 8.614, 10.175], [8.973, 3.566, 16.001], [8.892, 4.603, 10.507], [0.946, 1.65, 8.361], [9.373, 7.385, 9.141], [2.76, 8.645, 8.13], [6.05, 0.99, 9.701], [6.058, 5.064, 11.581], [8.089, 6.135, 5.493], [7.242, 4.876, 6.14], [7.463, 10.138, 11.332], [3.085, 3.905, 11.505], [4.915, 10.452, 11.921], [6.336, 0.711, 5.237], [5.462, 8.81, 9.887], [3.45, 7.398, 10.783], [6.229, 2.314, 7.276], [3.651, 7.104, 13.398], [2.312, 5.318, 11.929], [0.662, 1.818, 6.75], [0.393, 9.435, 6.143], [3.767, 2.085, 8.211], [6.037, 2.273, 5.679], [2.039, 2.406, 6.174], [8.977, 3.139, 7.948], [6.831, 1.205, 8.277], [1.298, 0.056, 11.212], [0.237, 0.528, 5.844], [6.647, 10.227, 7.656], [4.456, 2.57, 5.538], [3.451, 2.866, 6.794], [9.052, 9.733, 11.378], [1.895, 8.942, 5.701], [2.7, 6.919, 12.107], [9.952, 2.892, 6.665], [6.951, 3.549, 5.167], [3.434, 4.455, 7.076], [9.718, 8.455, 5.55], [8.378, 7.651, 6.085], [4.691, 4.206, 11.386], [2.483, 3.498, 10.034], [3.227, 8.516, 6.556], [10.179, 0.387, 11.033], [1.213, 7.427, 12.482], [1.74, 10.28, 12.706], [3.613, 6.975, 6.229], [7.351, 4.185, 11.005], [5.923, 6.432, 10.739], [6.135, 9.835, 6.159], [8.82, 6.102, 9.94], [0.512, 7.299, 8.995], [9.36, 9.408, 12.955], [0.296, 9.447, 7.756], [5.799, 5.492, 6.533], [4.193, 7.78, 14.785], [1.471, 9.245, 10.289], [1.466, 10.469, 22.303], [5.3, 8.723, 21.824], [9.235, 9.808, 18.945], [0.097, 10.473, 23.776], [1.316, 6.973, 20.127], [9.302, 1.719, 23.403], [1.465, 6.969, 22.302], [9.302, 8.717, 23.406], [1.003, 4.335, 14.367], [8.881, 1.767, 17.83], [4.047, 10.465, 20.164], [9.607, 10.11, 15.971], [5.346, 6.972, 23.782], [7.651, 6.702, 18.462], [8.157, 10.469, 23.831], [5.064, 4.95, 19.673], [2.577, 1.719, 22.019], [0.041, 5.402, 19.66], [6.428, 1.941, 18.128], [6.845, 0.131, 16.286], [0.098, 6.972, 23.776], [8.157, 3.47, 23.83], [4.05, 8.718, 23.407], [6.714, 6.969, 22.308], [6.362, 5.096, 18.145], [0.05, 5.225, 21.819], [2.634, 10.322, 18.681], [7.825, 1.719, 22.02], [3.48, 5.524, 18.451], [6.469, 3.198, 15.832], [7.666, 3.478, 17.576], [1.465, 3.469, 22.302], [5.377, 8.827, 19.722], [8.157, 6.968, 23.833], [5.346, 10.471, 23.781], [7.826, 5.22, 22.019], [3.819, 8.404, 18.595], [5.168, 1.655, 19.72], [7.828, 8.718, 22.02], [5.346, 3.471, 23.782], [4.049, 5.219, 23.408], [1.68, 1.452, 18.05], [1.239, 3.822, 19.829], [4.05, 1.718, 23.409], [7.677, 0.097, 18.16], [6.138, 6.872, 20.088], [0.051, 8.724, 21.82], [5.299, 5.224, 21.825], [3.568, 3.021, 16.348], [0.097, 3.47, 23.774], [2.905, 3.47, 23.83], [8.31, 6.34, 16.561], [1.359, 10.243, 20.224], [10.223, 5.23, 16.067], [3.918, 3.186, 19.434], [6.715, 10.468, 22.309], [6.611, 0.027, 20.013], [6.35, 3.436, 20.231], [9.196, 7.102, 19.651], [2.905, 10.469, 23.831], [2.504, 7.128, 17.724], [0.05, 1.724, 21.817], [2.579, 8.72, 22.016], [1.331, 8.808, 18.025], [9.302, 5.219, 23.404], [6.714, 3.47, 22.308], [5.299, 1.724, 21.824], [2.284, 3.316, 18.138], [9.096, 1.526, 14.421], [2.904, 6.969, 23.829], [0.099, 8.726, 19.712], [2.577, 5.22, 22.018], [4.114, 1.264, 14.423], [0.252, 5.691, 13.16], [2.942, 7.849, 15.848], [7.822, 3.216, 13.774], [10.149, 1.707, 16.215], [1.321, 1.137, 15.16], [0.32, 6.819, 14.953], [6.827, 8.575, 18.252], [5.333, 6.872, 15.439], [8.086, 10.168, 14.625], [7.2, 6.491, 14.78], [4.673, 9.28, 14.326], [8.908, 5.362, 14.156], [9.798, 4.48, 11.823], [8.933, 4.73, 18.614], [5.254, 1.628, 16.217], [2.384, 2.707, 14.716], [0.901, 9.169, 14.456], [7.487, 8.267, 14.315], [0.788, 5.934, 17.712], [0.888, 3.487, 16.644], [6.392, 5.299, 13.15], [4.316, 0.756, 17.812]]}, "structure_after_r2SCAN": {"cell_angstrom": [10.5, 10.5, 29.0], "elements": "O O Si Si O O O O O Si O O O Si Si Si O O Si O Si O O Si O Si O Si O O O O O O O Si Si O Si O Si Si Si O O O Si Si O Si O O O O Si O O Si O O O O O O Si O O O O O Si O Hf O O O O Hf Hf Hf O O O O O Hf O Hf O Hf O O O O Hf Hf O O Hf O O O Hf Hf Hf O O O O Hf O O Hf O O Hf Hf O O O O O O O O Hf O Hf O O O O Hf O O O Hf Hf O Hf O O Hf O O Zr O La Zr O O O O Zr Zr O O O O Zr Zr La O O O O O", "tags": "01011100010100111110101100111011011000000010000101000001101110110101001122121222111121212111222212121112122211222112112212211112111212212221121211111111111111111111111", "positions_angstrom": [[4.548, 9.423, 6.209], [9.598, 3.688, 9.319], [1.286, 8.733, 8.818], [2.361, 2.042, 9.198], [6.291, 0.673, 13.772], [2.842, 2.922, 12.618], [8.358, 1.677, 8.379], [8.595, 7.397, 7.672], [8.01, 4.345, 7.484], [4.843, 7.293, 9.884], [7.079, 8.586, 5.719], [2.366, 1.022, 10.42], [4.397, 6.359, 8.596], [4.321, 5.8, 7.099], [5.995, 10.128, 10.627], [4.834, 0.008, 13.389], [9.073, 8.67, 10.057], [8.92, 3.364, 15.744], [8.878, 4.588, 10.445], [0.946, 1.65, 8.361], [9.38, 7.384, 9.12], [2.76, 8.645, 8.13], [6.078, 0.982, 9.705], [6.03, 5.0, 11.438], [8.089, 6.135, 5.493], [7.242, 4.876, 6.14], [7.477, 10.122, 11.347], [3.061, 3.888, 11.382], [4.861, 10.319, 11.783], [6.336, 0.711, 5.237], [5.543, 8.779, 9.784], [3.474, 7.444, 10.734], [6.229, 2.314, 7.276], [3.766, 6.823, 13.255], [2.265, 5.292, 11.753], [0.662, 1.818, 6.75], [0.393, 9.435, 6.143], [3.767, 2.085, 8.211], [6.037, 2.273, 5.679], [2.039, 2.406, 6.174], [8.977, 3.139, 7.948], [6.831, 1.205, 8.277], [1.311, 0.051, 11.204], [0.237, 0.528, 5.844], [6.647, 10.227, 7.656], [4.456, 2.57, 5.538], [3.451, 2.866, 6.794], [9.081, 9.71, 11.314], [1.895, 8.942, 5.701], [2.732, 6.853, 12.019], [9.952, 2.892, 6.665], [6.951, 3.549, 5.167], [3.434, 4.455, 7.076], [9.718, 8.455, 5.55], [8.378, 7.651, 6.085], [4.651, 4.197, 11.162], [2.399, 3.482, 9.949], [3.227, 8.516, 6.556], [10.186, 0.404, 11.029], [1.286, 7.398, 12.462], [1.789, 10.254, 12.673], [3.613, 6.975, 6.229], [7.31, 4.15, 10.801], [5.942, 6.437, 10.716], [6.135, 9.835, 6.159], [8.852, 6.123, 9.973], [0.512, 7.299, 8.995], [9.423, 9.242, 12.83], [0.296, 9.447, 7.756], [5.799, 5.492, 6.533], [4.188, 7.573, 14.64], [1.438, 9.231, 10.289], [1.447, 10.189, 21.986], [5.282, 8.443, 21.507], [9.198, 9.512, 18.668], [0.078, 10.193, 23.459], [1.321, 6.703, 19.795], [9.284, 1.439, 23.087], [1.446, 6.689, 21.985], [9.284, 8.437, 23.089], [0.946, 4.206, 14.176], [8.835, 1.551, 17.602], [4.019, 10.2, 19.87], [9.486, 9.931, 15.766], [5.327, 6.692, 23.465], [7.623, 6.482, 18.205], [8.138, 10.189, 23.515], [5.054, 4.683, 19.376], [2.558, 1.439, 21.703], [0.003, 5.138, 19.375], [6.367, 1.679, 17.815], [6.802, -0.162, 16.056], [0.079, 6.692, 23.46], [8.138, 3.19, 23.514], [4.031, 8.438, 23.09], [6.695, 6.689, 21.992], [6.349, 4.87, 17.849], [0.031, 4.945, 21.502], [2.604, 10.059, 18.384], [7.806, 1.439, 21.703], [3.459, 5.24, 18.179], [6.442, 2.974, 15.582], [7.589, 3.233, 17.328], [1.446, 3.189, 21.986], [5.345, 8.571, 19.421], [8.138, 6.688, 23.516], [5.327, 10.191, 23.464], [7.807, 4.94, 21.702], [3.775, 8.119, 18.348], [5.128, 1.378, 19.412], [7.809, 8.438, 21.703], [5.327, 3.191, 23.466], [4.03, 4.939, 23.092], [1.671, 1.216, 17.813], [1.202, 3.558, 19.571], [4.031, 1.438, 23.092], [7.671, -0.153, 17.889], [6.112, 6.608, 19.795], [0.032, 8.444, 21.503], [5.28, 4.944, 21.508], [3.552, 2.808, 16.14], [0.078, 3.19, 23.458], [2.886, 3.19, 23.514], [8.301, 6.263, 16.316], [1.331, 9.964, 19.918], [10.144, 5.032, 15.881], [3.899, 2.925, 19.177], [6.696, 10.188, 21.992], [6.588, -0.224, 19.716], [6.363, 3.17, 19.889], [9.173, 6.825, 19.408], [2.886, 10.189, 23.514], [2.466, 6.855, 17.504], [0.031, 1.444, 21.501], [2.56, 8.44, 21.699], [1.294, 8.568, 17.698], [9.283, 4.939, 23.088], [6.695, 3.19, 21.992], [5.28, 1.444, 21.508], [2.265, 3.07, 17.898], [9.008, 1.324, 14.154], [2.885, 6.689, 23.513], [0.083, 8.453, 19.404], [2.559, 4.94, 21.701], [3.927, 1.065, 14.235], [0.255, 5.627, 13.036], [2.891, 7.59, 15.63], [7.84, 3.108, 13.536], [10.061, 1.524, 15.965], [1.244, 0.967, 14.998], [0.26, 6.669, 14.817], [6.792, 8.328, 17.977], [5.359, 6.754, 15.351], [7.999, 9.995, 14.38], [7.179, 6.39, 14.561], [4.547, 9.099, 14.171], [8.873, 5.247, 14.0], [9.72, 4.36, 11.778], [8.944, 4.515, 18.228], [5.251, 1.378, 15.924], [2.323, 2.554, 14.558], [0.902, 9.03, 14.394], [7.359, 8.13, 13.908], [0.772, 5.68, 17.47], [0.859, 3.256, 16.397], [6.357, 5.12, 13.016], [4.286, 0.456, 17.501]]}, "run_times": ["melt and quench of 2 cells with the learned potential PET-MAD, 64 runs (167 atoms): 2,457 to 5,868 s each on 4 vCPUs (AMD EPYC, Intel Xeon).", "r²SCAN relaxation, 128 runs (167 atoms): 83 to 925 s each on 16 vCPUs (AMD EPYC, Intel Xeon).", "HSE06 single point, 4 runs (167 atoms): 431 to 597 s each on 16 vCPUs (AMD EPYC)."]}